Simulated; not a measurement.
{"formula": "SrBi3O4I3", "space_group": "I4mm", "property": "band gap", "method": {"name": "HSE06, without phonons or spin–orbit coupling, but for the values that name the coupling", "program": "dft", "known_error": "In our tests on 56 compounds of Tl, Pb or Bi, HSE06 without spin–orbit coupling missed the measured gap by 0.5 eV on average, and was usually too wide."}, "notes": ["The change that spin–orbit coupling makes to the gap is from HSE06 made self-consistent with it.", "The gap with the coupling is the one to compare with measurement.", "In our tests on 16 gaps under 4 eV, HSE06 with the coupling was 0.2 eV narrower than measured on average, and it can be 1 eV narrower in an ionic crystal.", "Coordinates of k are in the reciprocal axes of the conventional cell.", "The remaining notes are on the crystal's structure and ground state.", "The ground state's two gaps alone don't show whether spin–orbit coupling has inverted the bands."], "caution": "Some of these results are doubtful; see the notes after them.", "values": {"band_gap_eV": 0.71, "gap_type": "indirect", "valence_top_at": "zone-boundary point k = (0.5, 0, 0.5)", "conduction_bottom_at": "zone-boundary point k = (0, 0, 1)", "least_direct_gap_eV": 0.86, "least_direct_gap_at": "zone-boundary point k = (0, 0, 1)", "band_gap_with_spin_orbit_eV": 0.37, "gap_type_with_spin_orbit": "direct, or nearly so", "least_direct_gap_with_spin_orbit_eV": 0.37}, "structure": {"cell": {"a": 4.02, "c": 31.905}, "sites": [["Sr", "2a", 0, 0, 0], ["Bi", "2a", 0, 0, 0.2799], ["Bi", "2a", 0, 0, 0.4253], ["Bi", "2a", 0, 0, 0.7042], ["O", "4b", 0, 0.5, 0.244], ["O", "4b", 0, 0.5, 0.4543], ["I", "2a", 0, 0, 0.1504], ["I", "2a", 0, 0, 0.5583], ["I", "2a", 0, 0, 0.8409]], "relaxed_in": "r²SCAN+rVV10", "starting_structure": "a calculated one from the Materials Project"}, "ground_state": {"method": "r²SCAN+rVV10", "program": "dft", "energy_above_hull_meV_per_atom": 49, "band_gap_eV": 0.32, "band_gap_with_spin_orbit_eV": 0.05, "magnetic_order": "none"}, "notes_on_the_results": {"notes": ["In so narrow a gap the coupling may have inverted the bands, which this calculation doesn't check."]}, "run_times": {"this_property": ["HSE06 single point with band energies, 2 runs (11 atoms, bands at 2 k-points): 40 s (49 k-points) and 46 s (81 k-points) on 16 vCPUs (Intel Xeon).", "HSE06+SOC single point with band energies, 3 runs (11 atoms, 49 k-points): from 3.5 min to 3.8 min (both of those: bands at 3 k-points) on 32 vCPUs (Intel Xeon), summing to 11 min.", "Together these used 6.2 vCPU-hours."]}}